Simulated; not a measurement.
{"formula": "CaYCu", "space_group": "I4mm", "property": "magnetic ground state among collinear orders", "method": {"name": "r²SCAN", "program": "dft", "known_error": "On metals with no moment on V to Ni or in an f shell in our tests, it told rightly whether a magnet has a net moment or is an antiferromagnet in 4 of 7, gave moments to 7 of 18 that have no magnetic order, and made weak magnets' moments several times too large. Its competing phases and elements may have used any of our builds. Put on one zero, their energies agreed within 0.13 meV per atom in nine of ten, but about one magnetic run in fifty ended in another state."}, "notes": ["The moments are spins alone, and a site's is that within a sphere whose radius is about 0.4 of its atom's shortest bond.", "The polarisation is averaged over about 0.1 eV."], "caution": "Some of these results are doubtful; see the notes after them.", "structure": {"cell": {"a": 3.529, "c": 12.957}, "sites": [["Ca", "2a", 0, 0, 0], ["Y", "2a", 0, 0, 0.2623], ["Cu", "2a", 0, 0, 0.648]], "relaxed_in": "r²SCAN", "starting_structure": "a calculated one from the Alexandria database"}, "values": {"magnetic_order": "ferromagnetic", "kind_of_order_is_decided_in_this_method": false, "net_moment_μB_per_formula_unit": 0.41, "magnetisation_T": 0.059, "site_moments_μB": {"Ca": 0.07, "Y": 0.05}, "spin_polarisation_at_fermi_level_percent": 13, "list_of_orders": [{"order": "parallel spins", "energy_meV_per_magnetic_atom": -5.6}, {"order": "no moments", "energy_meV_per_magnetic_atom": 0}]}, "ground_state": {"method": "r²SCAN", "program": "dft", "energy_above_hull_meV_per_atom": 107}, "notes_on_the_results": {"notes": ["By their coarse meshes of k-points, the list's energies can be several meV off.", "The magnetic order is undecided, since the lowest states are too close to rank with confidence. One of them has no moments, and the values are for another. DFT often gives a metal weak moments that the real one lacks, so this one's may not be real.", "This is the lowest state found from five collinear starts. The list's distances and energies, per Y, are from rougher runs with fewer k-points, on the structure relaxed from parallel spins. With the two compared states relaxed and with the full k-points, the best other state lies 2.6 meV per Y higher. Most of the moment lies outside the spheres of the atoms that count as magnetic, so these energies aren't couplings between those atoms' spins."]}}